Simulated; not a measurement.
{"formula": "CaAgBiS3", "space_group": "P2_1/m", "property": "infrared spectrum", "method": {"name": "r²SCAN, from the harmonic vibrations at Γ and the Born charges", "program": "dft", "known_error": "In our tests of r²SCAN on 200 measured infrared and Raman lines of 41 crystals, half of the frequencies were within 1.6% and nine in ten within 7%, soft ones worst, but no intensity was compared with a measurement."}, "notes": ["By symmetry, the optical modes are 12Ag + 6Bg, seen in Raman spectra alone; and 5Au + 10Bu, seen in infrared spectra alone.", "Only a few kinds of bond are examined in naming a mode's motion, so it may also stretch others.", "The lines are at their harmonic, transverse frequencies. Stability away from Γ wasn't calculated. Intensities are areas, averaged over directions and for a mole of the formula as it's written. A relative one has the largest as 100, and is null where symmetry forbids the line. Brackets give the direction of the field that is absorbed. Only the main shares of the kinetic energy are given.", "The values leave out spin–orbit coupling.", "The remaining notes are on the crystal's structure and ground state.", "r²SCAN puts Cu's and Ag's filled d levels too high, so such a compound's gap is typically 0.6 to 1.1 eV too narrow, and can close.", "With spin–orbit coupling a gap in r²SCAN is usually too narrow, so it needn't be nearer the real one than the gap without."], "caution": "Some of these results are doubtful; see the notes after them.", "values": {"infrared_active_lines": 15, "strongest_line_cm-1": 155, "its_intensity_km_per_mol": 775, "total_intensity_km_per_mol": 3455, "highest_polar_longitudinal_frequency_cm-1": 276, "lines": [{"frequency_cm-1": 39, "symmetry": "Ag", "relative_intensity": null, "raman_active": true, "kinetic_energy": "Bi 76%"}, {"frequency_cm-1": 42, "symmetry": "Au (∥ b)", "relative_intensity": 8, "raman_active": false, "kinetic_energy": "Ag 60%, S 27%"}, {"frequency_cm-1": 42, "symmetry": "Bu (⊥ b)", "relative_intensity": 5, "raman_active": false, "kinetic_energy": "Ag 61%, S 17%"}, {"frequency_cm-1": 44, "symmetry": "Bg", "relative_intensity": null, "raman_active": true, "kinetic_energy": "Bi 99%"}, {"frequency_cm-1": 64, "symmetry": "Au (∥ b)", "relative_intensity": 72, "raman_active": false, "kinetic_energy": "S 45%, Bi 42%", "motion": "stretches Bi–S"}, {"frequency_cm-1": 65, "symmetry": "Ag", "relative_intensity": null, "raman_active": true, "kinetic_energy": "Ag 77%"}, {"frequency_cm-1": 77, "symmetry": "Bu (⊥ b)", "relative_intensity": 4, "raman_active": false, "kinetic_energy": "Ag 63%, Bi 22%, S 15%"}, {"frequency_cm-1": 79, "symmetry": "Ag", "relative_intensity": null, "raman_active": true, "kinetic_energy": "Bi 69%, Ca 15%"}, {"frequency_cm-1": 80, "symmetry": "Bu (⊥ b)", "relative_intensity": 43, "raman_active": false, "kinetic_energy": "S 44%, Bi 41%"}, {"frequency_cm-1": 90, "symmetry": "Bg", "relative_intensity": null, "raman_active": true, "kinetic_energy": "Ca 46%, Ag 32%, S 22%"}, {"frequency_cm-1": 112, "symmetry": "Ag", "relative_intensity": null, "raman_active": true, "kinetic_energy": "Ag 86%"}, {"frequency_cm-1": 115, "symmetry": "Bg", "relative_intensity": null, "raman_active": true, "kinetic_energy": "Ag 53%, Ca 41%"}, {"frequency_cm-1": 117, "symmetry": "Au (∥ b)", "relative_intensity": 47, "raman_active": false, "kinetic_energy": "Ca 61%, S 29%"}, {"frequency_cm-1": 128, "symmetry": "Ag", "relative_intensity": null, "raman_active": true, "kinetic_energy": "S 44%, Ca 39%"}, {"frequency_cm-1": 129, "symmetry": "Bu (⊥ b)", "relative_intensity": 94, "raman_active": false, "kinetic_energy": "Ca 60%, S 39%"}, {"frequency_cm-1": 143, "symmetry": "Ag", "relative_intensity": null, "raman_active": true, "kinetic_energy": "Ca 48%, S 46%"}, {"frequency_cm-1": 147, "symmetry": "Bg", "relative_intensity": null, "raman_active": true, "kinetic_energy": "S 96%", "motion": "stretches Bi–S"}, {"frequency_cm-1": 155, "symmetry": "Bu (⊥ b)", "relative_intensity": 100, "raman_active": false, "kinetic_energy": "Ca 72%, S 27%"}, {"frequency_cm-1": 165, "symmetry": "Au (∥ b)", "relative_intensity": 39, "raman_active": false, "kinetic_energy": "S 80%", "motion": "stretches Ag–S"}, {"frequency_cm-1": 166, "symmetry": "Ag", "relative_intensity": null, "raman_active": true, "kinetic_energy": "Ca 62%, S 30%"}, {"frequency_cm-1": 181, "symmetry": "Bu (⊥ b)", "relative_intensity": 2, "raman_active": false, "kinetic_energy": "S 62%, Ca 18%, Bi 16%", "motion": "stretches Bi–S and Ag–S"}, {"frequency_cm-1": 198, "symmetry": "Au (∥ b)", "relative_intensity": 10, "raman_active": false, "kinetic_energy": "S 97%", "motion": "stretches Bi–S"}, {"frequency_cm-1": 199, "symmetry": "Ag", "relative_intensity": null, "raman_active": true, "kinetic_energy": "S 88%", "motion": "stretches Bi–S"}, {"frequency_cm-1": 201, "symmetry": "Bu (⊥ b)", "relative_intensity": 16, "raman_active": false, "kinetic_energy": "S 70%", "motion": "stretches Ag–S and Bi–S"}, {"frequency_cm-1": 202, "symmetry": "Bg", "relative_intensity": null, "raman_active": true, "kinetic_energy": "S 80%", "motion": "stretches Ag–S"}, {"frequency_cm-1": 205, "symmetry": "Bg", "relative_intensity": null, "raman_active": true, "kinetic_energy": "S 96%", "motion": "stretches Bi–S"}, {"frequency_cm-1": 205, "symmetry": "Ag", "relative_intensity": null, "raman_active": true, "kinetic_energy": "S 79%", "motion": "stretches Bi–S"}, {"frequency_cm-1": 219, "symmetry": "Bu (⊥ b)", "relative_intensity": 3, "raman_active": false, "kinetic_energy": "S 90%", "motion": "stretches Ag–S"}, {"frequency_cm-1": 229, "symmetry": "Ag", "relative_intensity": null, "raman_active": true, "kinetic_energy": "S 94%", "motion": "stretches Ag–S"}, {"frequency_cm-1": 244, "symmetry": "Ag", "relative_intensity": null, "raman_active": true, "kinetic_energy": "S 92%", "motion": "stretches Bi–S and Ag–S"}, {"frequency_cm-1": 250, "symmetry": "Bu (⊥ b)", "relative_intensity": 3, "raman_active": false, "kinetic_energy": "S 98%", "motion": "stretches Bi–S"}, {"frequency_cm-1": 256, "symmetry": "Bu (⊥ b)", "relative_intensity": 0, "raman_active": false, "kinetic_energy": "S 96%", "motion": "stretches Bi–S"}, {"frequency_cm-1": 271, "symmetry": "Ag", "relative_intensity": null, "raman_active": true, "kinetic_energy": "S 98%", "motion": "stretches Bi–S"}]}, "structure": {"cell": {"a": 8.244, "b": 3.981, "c": 8.778, "beta": 102.09}, "sites": [["Ag", "2e", 0.0972, 0.25, 0.0843], ["Ca", "2e", 0.186, 0.25, 0.7346], ["Bi", "2e", 0.6709, 0.25, 0.6654], ["S", "2e", 0.0979, 0.25, 0.3795], ["S", "2e", 0.5812, 0.25, 0.3478], ["S", "2e", 0.754, 0.25, 0.0151]], "relaxed_in": "r²SCAN", "starting_structure": "a calculated one from the Alexandria database"}, "ground_state": {"method": "r²SCAN", "program": "dft", "energy_above_hull_meV_per_atom": 97, "magnetic_order": "none"}, "notes_on_the_results": {"notes": ["The second strongest line, at 129 cm⁻¹, is 94% as strong as the strongest, so a small error could make them change places.", "The Born charges, as means over directions and each element's atoms, are 0.70 for Ag, 3.09 for Ca, 4.76 for Bi and −2.85 for S. A line's dipole needn't follow from the mean Born charges, since their principal values run from 2.59 to 3.80 for Ca, from 2.63 to 5.95 for Bi and from −3.76 to −1.60 for S."]}, "run_times": {"this_property": ["r²SCAN DFPT Γ-point phonons, permittivity and Born charges with their ground state (12 atoms, 60 k-points, further k-points of its own for the field's response): 49 s on 16 vCPUs (Intel Xeon).", "r²SCAN DFPT Γ-point phonons with their ground state (12 atoms, 210 k-points): 1.8 min on 16 vCPUs (Intel Xeon).", "Together these used 42 vCPU-minutes."]}}